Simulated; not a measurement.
{"formula": "CeTeSe", "space_group": "Immm", "property": "electric field gradients and quadrupole couplings", "method": {"name": "r²SCAN+rVV10", "program": "dft", "known_error": "In our tests on 74 crystals, none a known magnet or with a U, 83 quadrupole couplings lay typically 10% from the measured ones, but small ones can be far off, and in four salts with nearly degenerate d orbitals Fe's Mössbauer splittings were mostly 1.6 to 3 times too large."}, "notes": ["The gradients are for atoms at rest. Vzz is the tensor's principal value of largest size.", "Spin–orbit coupling is left out, which can move the gradients at and beside Ce and Te. In our tests it moved some heavy elements' by next to nothing, and Bi's in Bi₂Se₃ by over half.", "The gradients are those of the magnetic state, whose order, uneven filling of the orbitals or slight distortion can give a site a gradient or an asymmetry that the structure's symmetry forbids. Where it makes a site's atoms differ, the largest is given.", "The remaining notes are on the crystal's structure and ground state.", "r²SCAN leaves the 4f electron of trivalent Ce at the Fermi level, which can make an insulator a metal. A partly filled 4f shell has several states in r²SCAN, and a calculation can end in one that is up to 0.1 eV per atom above the lowest.", "r²SCAN+rVV10 can give a metal moments that are too large, or that the real one lacks, and can choose the wrong order."], "caution": "Some of these results are doubtful; see the notes after them.", "values": {"sites": {"Ce": {"Vzz_1e21_V_per_m2": null}, "Te": {"Vzz_1e21_V_per_m2": 55.0, "asymmetry": 0.1}, "Se": {"Vzz_1e21_V_per_m2": -3.72, "asymmetry": 0.73, "Vzz_axis": "at 36° to its shortest bond (to Ce)"}}}, "structure": {"cell": {"a": 4.316, "b": 5.894, "c": 13.888}, "sites": [["Ce", "4i", 0, 0, 0.3488], ["Te", "4g", 0, 0.2495, 0], ["Se", "4j", 0.5, 0, 0.2098]], "relaxed_in": "r²SCAN+rVV10", "starting_structure": "a calculated one, made by putting other elements into a structure from the Materials Project or the Crystallography Open Database and relaxing it with the learned potential PET-OMat"}, "ground_state": {"method": "r²SCAN+rVV10", "program": "dft", "energy_above_hull_meV_per_atom": 0, "magnetic_order": "ferromagnetic", "kind_of_order_is_decided_in_this_method": false}, "notes_on_the_results": {"notes": ["In 10²¹ V/m², Vzz comes out as +3.03 (asymmetry 0.78) at Ce. That isn't given as a value, since the f shell may be partly filled, and this calculation can't be relied on for which of its orbitals are filled.", "By Löwdin's projections, Se's p orbital along the axis of Vzz holds 1.55 electrons, and the two across it 1.53 each on average. These counts move charge from anions to cations, so they compare only between sites with like neighbours, and to about 0.03 electron. In our tests an imbalance of under 0.2 electron followed the gradient poorly.", "At Te, a coarser mesh of k-points may change the gradient by up to a quarter, or by 0.04 × 10²¹ V/m² where it is small.", "The remaining notes are on the crystal's structure and ground state.", "The magnetic order is undecided, since an order that lay near or below parallel spins in rougher runs has no final run on this structure."]}, "run_times": {"this_property": ["r²SCAN+rVV10 single point with electric field gradients (12 atoms, 576 k-points, spin-polarised): 12 min on 32 vCPUs (Intel Xeon).", "r²SCAN+rVV10 single point with electric field gradients (12 atoms, 240 k-points, spin-polarised): 3.2 min on 16 vCPUs (AMD EPYC).", "r²SCAN+rVV10 single point (12 atoms, 288 k-points, spin-polarised): 9.4 min on 16 vCPUs (Intel Xeon).", "Together these used 9.7 vCPU-hours."]}}